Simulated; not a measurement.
{"material": "A monolayer of In₂Se₃, of α-In₂Se₃'s type", "series": ["A monolayer of In₂Se₃: the biaxial strain changes", "Monolayers of α-In₂Se₃'s type, with X and In: the element X changes", "Monolayers of α-In₂Se₃'s type, with Se and X: the element X changes", "Monolayers of α-In₂Se₃'s type, with X–In–Se–In–Se from the bottom: the element X changes", "Monolayers of α-In₂Se₃'s type, with Se–X–Se–In–Se from the bottom: the element X changes", "Monolayers of α-In₂Se₃'s type, with Se–In–X–In–Se from the bottom: the element X changes", "Monolayers of α-In₂Se₃'s type, with Se–In–Se–In–X from the bottom: the element X changes"], "method": "Plane-wave PAW DFT in VASP, with static nuclei and a dipole correction, for a free-standing layer. It's relaxed in r²SCAN+rVV10 at 500 eV and 9×9 k-points, and everything is relaxed again in each of r²SCAN, PBEsol and LDA. In PBEsol and LDA, in which some of its forms have small gaps, the energies of its path and forms are instead from single points on those structures, with 18×18 k-points. The polar form's lattice is relaxed. HSE06 gives single points on the r²SCAN+rVV10 structures, at 350 eV and 6×6 k-points. The RPA is a single point on PBEsol's orbitals at the r²SCAN+rVV10 structures, at 350 eV and 6×6 k-points in a cell 18 Å high, extrapolated from a response of up to 150 eV, without its long-wave term. Levels are generalised Kohn–Sham ones, on the mesh and the lines of symmetry, or for HSE06 on its mesh and at the main method's edges and valleys. Spin–orbit coupling is left out unless it's named, and starts with spin were tried in r²SCAN+rVV10. The layer's type of structure is assumed, and it may never have been made in that form. The polar form is tested by shaking it and relaxing it again without symmetry, in one cell. A reversal is the same in every cell, on the polar form's lattice. Its path is a climbing-image elastic band without symmetry, by way of the lowest of several forms that lie midway between the polarities. Any other of those that lies under that band's top gets a band too, and the lowest top, to within 1%, is the barrier. It's tested for a lower way beside it, by its curvatures or, if it's a midway form, by a shake. HSE06's barrier, like the RPA's, is only the highest of its energies at the summits and wells of r²SCAN+rVV10's path, and not its own saddle's. Real layers switch by nuclei and moving walls, so the barrier gives no coercive field or Curie temperature. The FFT grids are set by hand, so that compared runs share them, and VASP warns wherever one is under its accurate size.", "definitions": "The cell is hexagonal, with 5 atoms. In the polar form the planes are stacked as AbBcA from the bottom, so that the lower metal is fourfold and the upper one sixfold, and reversal swaps those. The polar shift is the middle anion's height over the metals' mean. A metal counts as sixfold if its second distance to that anion is under 1.38 times its first, unless both metals' are over 1.3 times and they have slid over 0.3 of the lattice constant from the stacking AbCaB. The potential's step is the electrostatic potential in the vacuum above less that below, and so is positive where the dipole points up. An electron's vacuum level is that much higher below than above. The polarisation is the dipole per area, which is ε₀ times the step. The barrier is the top of the path over the polar form, with that form's lattice held.", "known_errors": ["Against measurements, r²SCAN+rVV10's mean absolute error, as a share of their mean, is 0.4% for lattice constants (16 values; 8% in changes between like cases, with 15 of 16 the right way; mark met); 21% for polar displacements in the types of NbOI₂ and CuInP₂S₆ (8 values, mostly too low; 33% in changes between like cases, with 5 of 5 the right way; mark missed); 5% for the metals' pairing in NbOI₂'s type (3 values, mostly too high; 16% in changes between like cases, with 3 of 3 the right way; mark met); and it's right on whether one cell is polar, antipolar or centred for 17 of 17 compounds (mark met). The marks are our own, and were set beforehand. Nearly all those measurements are of bulk crystals, and some at room temperature. They don't include the lattices of SnS, SnSe, GeS or GeSe, on which the methods differ far more.", "Polarisations and barriers weren't checked against measurements. In an early sample of these monolayers, r²SCAN+rVV10's barriers differ from the RPA's by 4.6% (4 cases, mostly above, and 8% at worst). A barrier depends steeply on the lattice. Repeats with other shakes and four times the search found no lower form, and moved the relaxed barriers by up to 0.2 meV a cell in SnS, GeSe and In₂Se₃, and 2.5 meV (0.9%) in CuInP₂S₆.", "In an early sample, Quantum ESPRESSO differs from VASP by 0.1% (2 cases, mostly below, and 0.8% at worst) in the polarisation, and 3.0% (2 cases, and 47% at worst) in the barrier. Each such percentage is the sum of the differences' sizes over the sum of the values'. A later case can differ by more than the sample's worst.", "Band edges and gaps weren't checked against measurements. These methods' gaps, HSE06's included, are usually under a free layer's quasiparticle gap."], "verdict": {"r²SCAN+rVV10": "The polar form is a local minimum.", "r²SCAN": "The polar form is a local minimum.", "PBEsol": "The polar form is a local minimum.", "LDA": "The polar form is a local minimum.", "methods_agree_on_whether_it_has_a_stable_polar_form": "yes", "lower_forms": "Another form, listed below or met on the path of reversal, lies under it by at least 14 meV a cell in r²SCAN+rVV10, 27 meV a cell in PBEsol and 44 meV a cell in LDA."}, "form_relaxed_from_a_polar_start": {"r²SCAN+rVV10": {"lattice_A": [4.031], "thickness_A": 6.75, "polar_shift_A": 0.412}, "r²SCAN": {"lattice_A": [4.053], "thickness_A": 6.74, "polar_shift_A": 0.413}, "PBEsol": {"lattice_A": [4.024], "thickness_A": 6.74, "polar_shift_A": 0.429}, "LDA": {"lattice_A": [3.984], "thickness_A": 6.7, "polar_shift_A": 0.426}, "r²SCAN+rVV10_bonds_A": ["In: 1 Se at 2.51, 3 Se at 2.64", "In: 3 Se at 2.67, 3 Se at 2.87"], "polarisation_pC_per_m": {"r²SCAN+rVV10": -12.06, "r²SCAN": -11.89, "PBEsol": -10.91, "LDA": -11.19, "HSE06": -12.36}, "potential's_step_V": {"r²SCAN+rVV10": -1.363, "r²SCAN": -1.343, "PBEsol": -1.232, "LDA": -1.264, "HSE06": -1.396}, "gap_eV": {"r²SCAN+rVV10": 1.203, "r²SCAN": 1.196, "PBEsol": 0.796, "PBEsol with spin–orbit coupling": 0.768, "LDA": 0.752, "HSE06": 1.56}, "valence_and_conduction_edges_against_the_vacuum_above_eV": {"r²SCAN+rVV10": [-6.708, -5.505], "r²SCAN": [-6.712, -5.516], "PBEsol": [-6.333, -5.537], "PBEsol with spin–orbit coupling": [-6.291, -5.523], "LDA": [-6.485, -5.734], "HSE06": [-6.961, -5.401]}, "their_places": {"r²SCAN+rVV10": ["0.30 of the way from Γ to M", "Γ"], "PBEsol with spin–orbit coupling": ["Γ", "Γ"], "HSE06": ["0.30 of the way from Γ to M", "Γ"]}}, "other_forms'_energies_on_that_lattice_meV_per_cell": {"with sixfold metals and the middle anion centred (AbCaB)": {"r²SCAN+rVV10": 88.73, "r²SCAN": 152.19, "PBEsol": 70.8, "LDA": 43.89, "HSE06": 198.87}, "with sixfold metals and the middle anion off-centre": {"r²SCAN+rVV10": 11.65, "r²SCAN": 53.05, "PBEsol": 1.15, "LDA": -17.79}, "polar, but stacked as AbBaC": {"r²SCAN+rVV10": 7.12, "r²SCAN": 6.37, "PBEsol": 9.16, "LDA": 10.86}}, "other_forms'_energies_on_their_own_lattices_meV_per_cell": {"with sixfold metals and the middle anion centred (AbCaB)": {"r²SCAN+rVV10": 50.85, "r²SCAN": 111.42, "PBEsol": 31.22, "LDA": 7.6}, "with sixfold metals and the middle anion off-centre": {"r²SCAN+rVV10": -14.39, "r²SCAN": 29.11, "PBEsol": -27.13, "LDA": -44.11}, "polar, but stacked as AbBaC": {"r²SCAN+rVV10": 7.01, "r²SCAN": 6.26, "PBEsol": 9.03, "LDA": 10.66}}, "reversal_with_the_lattice_held": {"barrier_meV_per_cell": {"r²SCAN+rVV10": 36.13, "r²SCAN": 56.67, "PBEsol": 40.76, "LDA": 37.96, "HSE06": 75.16, "RPA@PBEsol": 35.7}, "deeper_well": "In LDA this path passes through a deeper well, out of which the climb is greater than the barrier.", "methods_agree_that_the_top_is_above_the_polar_form": "yes", "route": {"r²SCAN+rVV10": "By the form with sixfold metals and the middle anion off-centre, with a top on each side of that.", "r²SCAN": "By the form with sixfold metals and the middle anion off-centre, with a top on each side of that.", "PBEsol": "By the form with sixfold metals and the middle anion off-centre, with a top on each side of that.", "LDA": "By the form with sixfold metals and the middle anion off-centre, with a top on each side of that."}, "r²SCAN+rVV10_path": {"note": "The second half is the first one's image.", "distance_over_all_atoms_A": [0.0, 0.27, 0.55, 0.83, 1.12, 1.41, 1.69, 1.99, 2.31, 2.55], "energy_meV_per_cell": [0.0, 3.6, 12.5, 23.6, 32.8, 36.1, 33.2, 22.7, 13.0, 11.8], "polar_shift_A": [0.41, 0.41, 0.39, 0.36, 0.31, 0.26, 0.19, 0.13, 0.05, 0.0], "potential's_step_V": [-1.36, -1.35, -1.31, -1.24, -1.12, -0.97, -0.78, -0.56, -0.3, 0.0], "bonds_at_the_top_A": ["In: 1 Se at 2.53, 1 Se at 2.61, 2 Se at 2.66", "In: 1 Se at 2.63, 2 Se at 2.69, 1 Se at 2.82, 1 Se at 2.83, 1 Se at 3.15"], "largest_force_left_at_the_top_eV_per_A": 0.014}}, "other_forms_in_larger_cells": {"search": "The learned potential PET-MAD relaxed 96 shaken starts in cells of 1×1, 2×1, 1×2, 3×1 and 2×2, on the polar form's lattice. r²SCAN+rVV10 then roughly relaxed its lowest other forms, which can lead back to one that is listed above.", "r²SCAN+rVV10": [{"cell": "3×1", "energy_over_the_polar_form_meV_per_cell": 0.0, "space_group_within_0.1_A": "P1", "size_of_its_step_V": 0.1, "thickness_A": 6.45}, {"cell": "1×2", "energy_over_the_polar_form_meV_per_cell": 4.0, "space_group_within_0.1_A": "Pc", "size_of_its_step_V": 0.08, "thickness_A": 6.39}]}, "second_code": {"method": "PBEsol in Quantum ESPRESSO, with PseudoDojo's norm-conserving potentials at 90 Ry, on VASP's structures. Here both codes have the relaxation's k-points", "barrier_meV_per_cell": {"VASP": 40.67, "Quantum ESPRESSO": 40.99}, "polarisation_pC_per_m": {"VASP": -10.91, "Quantum ESPRESSO": -10.82}}, "r²SCAN+rVV10_structure_relaxed_from_a_polar_start": {"cell_A": [[3.491, -2.0155, 0.0], [3.491, 2.0155, 0.0], [0.0, 0.0, 21.0]], "fractional_positions": {"Se": "0.0000 0.0000 0.3393; 0.3333 0.3333 0.5179; 0.0000 0.0000 0.6607", "In": "0.3333 0.3333 0.3984; 0.6667 0.6667 0.5982"}}, "run_times": ["a search for other forms with the learned potential PET-MAD (20 atoms): 172 s on 16 vCPUs (AMD EPYC).", "PBEsol single point in Quantum ESPRESSO, 2 runs (5 atoms): 95 to 134 s each on 16 vCPUs (AMD EPYC)."]}